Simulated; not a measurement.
{"material": "amorphous Al₀.₈Zr₀.₂O₁.₆ on Ge₇Sn", "family": "amorphous insulators on silicon, germanium and other cubic channels", "design": {"channel": "Ge7Sn", "host": "Al", "guest": "Zr", "share": 0.2, "nitrogen": 0}, "what": "one cell of amorphous Al₀.₈Zr₀.₂O₁.₆", "formula": "Al36Zr9O72", "method": "Quenched from the melt with the learned potential PET-MAD, which also gave the vibrations, and relaxed with its cell in r²SCAN (our DFT code). The gap with vibrations is from one snapshot, so its difference from the gap at rest is noisy. A gap is at Γ. It passes over one filled level for every 20 anions, and up to as many empty ones that are spread over fewer than ten atoms. The number of empty levels that are passed over is 3 in r²SCAN, 1 in HSE06, and in dielectric-dependent PBE0 1 at rest and 0 in the snapshot. So those four gaps may not all end on the same level. With no empty level passed over in each, and the same filled ones, the gaps would be 4.33, 5.54, 7.07 and 7.02 eV. Our DFT code is version 0.2.0, and VASP is version 6.6.1, in our patched build r10. PET-MAD gives forces in two ways, as the gradient of its energy and by a quicker direct prediction, which needn't agree with it. This cell was quenched with the gradient, and the glasses in the method's own check against measurements with the direct forces. The optical permittivity is from r²SCAN in VASP.", "check_against_measurements": {"summary": "This method failed its check, against internal photoemission from one group on 12 channels and photoemission from seven groups on silicon. Between channels, a change in the insulator's conduction edge over the channel's valence edge was 0.68 eV off (root mean square), where 0.5 was allowed and predicting no change gives 0.70. A change of insulator was 0.69 eV off for electrons, against 0.64, and 0.87 for holes, against 0.92. Without silica, both were about twice as far off as predicting no change. Against internal photoemission, the conduction edges of insulators other than silica lay 0.5 eV too low on silicon, on average, and 0.5 eV too high on germanium. Barriers for holes were 0.7 eV too high on average, and Al₂O₃'s and HfO₂'s on silicon 0.9 to 2.3 eV too high. Nine of the alloy channels weren't compared, SiGe among them. The channel's gap, which the barrier for electrons subtracts, is unchecked, as are the density, the permittivity and the bonds.", "properties": {}}, "caveats": ["By our own rule, a cell is partly crystallised if its cations' strongest Bragg peak is over half a perfect crystal's. Glassy ones have 0.15 to 0.4 of it, and some lie between.", "The hybrid's gaps of these glasses can miss those of real films by about 2 eV either way. Silica's is 9.9 eV against a measured 8.9 (Afanas'ev and Stesmans, 2000)."], "quench_ps": 13.8, "partly_crystallised": false, "density_g_cm3": 3.534, "optical_permittivity_zz": 3.073, "gap_ev": {"r2scan": 4.759, "hse06": 5.706, "dielectric_dependent_pbe0": 7.222, "dielectric_dependent_pbe0_with_vibrations": 7.019}, "cations": {"Al": {"anions_around": 4.528, "median_bond_angstrom": 1.8}, "Zr": {"anions_around": 6.444, "median_bond_angstrom": 2.116}}, "largest_force_left_ev_angstrom": 0.041, "structure_from_learned_potential": {"lattice_angstrom": [[11.136, 0.0, 0.0], [0.0, 11.136, 0.0], [0.0, 0.0, 11.136]], "sites_fractional": [["O", 0.8723, 0.7961, 0.8805], ["O", 0.7961, 0.3241, 0.8049], ["O", 0.5324, 0.1267, 0.6386], ["O", 0.0507, 0.4886, 0.4302], ["Al", 0.2597, 0.2947, 0.3174], ["O", 0.9646, 0.4021, 0.6412], ["O", 0.4524, 0.9936, 0.1322], ["Al", 0.6384, 0.0335, 0.9057], ["Al", 0.77, 0.4706, 0.8707], ["Al", 0.991, 0.301, 0.2465], ["O", 0.7901, 0.7784, 0.1377], ["Al", 0.247, 0.3384, 0.8041], ["Al", 0.0179, 0.845, 0.8762], ["O", 0.2716, 0.0168, 0.7773], ["Al", 0.5408, 0.7735, 0.4249], ["O", 0.9529, 0.2637, 0.3978], ["Al", 0.0545, 0.4788, 0.0295], ["Al", 0.5083, 0.1971, 0.3091], ["Al", 0.3982, 0.746, 0.6017], ["Al", 0.9344, 0.7695, 0.4747], ["O", 0.2943, 0.2141, 0.8943], ["O", 0.4574, 0.4129, 0.0204], ["O", 0.1386, 0.2651, 0.2323], ["O", 0.7366, 0.0355, 0.7757], ["Al", 0.4753, 0.5026, 0.719], ["Al", 0.1959, 0.6659, 0.7464], ["O", 0.6703, 0.3078, 0.5532], ["O", 0.5376, 0.7599, 0.1507], ["O", 0.1835, 0.4078, 0.9591], ["O", 0.49, 0.317, 0.4035], ["O", 0.5079, 0.8612, 0.5639], ["Al", 0.3795, 0.3361, 0.5217], ["O", 0.2824, 0.4216, 0.4169], ["Zr", 0.223, 0.8184, 0.352], ["Zr", 0.412, 0.1395, 0.7732], ["O", 0.1092, 0.2761, 0.7486], ["Al", 0.7533, 0.7845, 0.9808], ["Al", 0.4127, 0.8446, 0.1023], ["O", 0.4899, 0.6625, 0.7081], ["O", 0.7145, 0.7835, 0.7092], ["O", 0.8011, 0.592, 0.7767], ["O", 0.6469, 0.6727, 0.9429], ["O", 0.4721, 0.458, 0.5707], ["O", 0.3523, 0.8159, 0.9614], ["O", 0.9104, 0.8663, 0.6235], ["Al", 0.3066, 0.0631, 0.4296], ["Zr", 0.1217, 0.9188, 0.6307], ["O", 0.6621, 0.912, 0.0044], ["O", 0.469, 0.0737, 0.4099], ["O", 0.185, 0.639, 0.3336], ["O", 0.052, 0.9783, 0.7985], ["O", 0.6029, 0.2278, 0.1839], ["Zr", 0.5944, 0.303, 0.0147], ["Al", 0.9189, 0.4986, 0.5194], ["Zr", 0.5486, 0.5787, 0.0915], ["O", 0.2716, 0.9401, 0.5176], ["Zr", 0.1329, 0.1113, 0.895], ["O", 0.2073, 0.0502, 0.058], ["O", 0.2745, 0.8043, 0.1722], ["O", 0.1162, 0.8236, 0.9928], ["O", 0.3365, 0.2777, 0.669], ["Al", 0.2267, 0.7091, 0.0373], ["Al", 0.3207, 0.0719, 0.1669], ["O", 0.0559, 0.7433, 0.7505], ["Al", 0.9625, 0.3436, 0.8028], ["O", 0.8995, 0.6465, 0.5686], ["O", 0.984, 0.0148, 0.0194], ["O", 0.944, 0.4606, 0.9144], ["O", 0.7333, 0.14, 0.0123], ["O", 0.8648, 0.1923, 0.5954], ["O", 0.8563, 0.8752, 0.3835], ["O", 0.75, 0.9974, 0.2127], ["O", 0.7311, 0.1566, 0.3624], ["O", 0.3804, 0.737, 0.4359], ["Al", 0.8931, 0.1426, 0.0174], ["Al", 0.904, 0.8077, 0.245], ["Al", 0.3177, 0.499, 0.9603], ["Al", 0.0983, 0.938, 0.1009], ["O", 0.2234, 0.6248, 0.8933], ["O", 0.3539, 0.457, 0.8082], ["Al", 0.7667, 0.9245, 0.6641], ["Al", 0.7431, 0.1518, 0.1961], ["O", 0.7967, 0.4358, 0.4328], ["Al", 0.0506, 0.5764, 0.2631], ["O", 0.3678, 0.2104, 0.2308], ["Al", 0.645, 0.6543, 0.7773], ["O", 0.2547, 0.0026, 0.2951], ["O", 0.6101, 0.4865, 0.7965], ["O", 0.3663, 0.607, 0.0674], ["Al", 0.1968, 0.5464, 0.4622], ["Zr", 0.6094, 0.4707, 0.4288], ["O", 0.9901, 0.4455, 0.1806], ["Al", 0.3614, 0.8909, 0.8294], ["O", 0.2344, 0.5987, 0.6076], ["O", 0.5824, 0.5086, 0.2484], ["Zr", 0.7074, 0.2105, 0.6939], ["O", 0.6132, 0.642, 0.4613], ["O", 0.8873, 0.2129, 0.1624], ["O", 0.0784, 0.0769, 0.5722], ["O", 0.7037, 0.9956, 0.5344], ["Al", 0.6514, 0.8772, 0.1705], ["O", 0.9411, 0.6762, 0.3239], ["O", 0.089, 0.8088, 0.4836], ["O", 0.7003, 0.442, 0.0164], ["Al", 0.7991, 0.2683, 0.4602], ["O", 0.5699, 0.1956, 0.8643], ["Al", 0.8774, 0.7185, 0.7166], ["Al", 0.5454, 0.0106, 0.5356], ["O", 0.1086, 0.6108, 0.1056], ["O", 0.292, 0.7979, 0.7135], ["O", 0.2592, 0.2104, 0.458], ["Zr", 0.0439, 0.2447, 0.5579], ["O", 0.4938, 0.9785, 0.8374], ["O", 0.0472, 0.8738, 0.2312], ["O", 0.6154, 0.8799, 0.3363], ["O", 0.9822, 0.219, 0.9145], ["Al", 0.7417, 0.9833, 0.3768]]}, "structure_after_r2scan": {"lattice_angstrom": [[10.961, -0.118, -0.105], [-0.118, 11.582, 0.027], [-0.105, 0.027, 10.899]], "sites_fractional": [["O", 0.8696, 0.8003, 0.882], ["O", 0.7903, 0.3262, 0.8063], ["O", 0.5293, 0.1168, 0.6347], ["O", 0.0475, 0.5015, 0.4314], ["Al", 0.2736, 0.2877, 0.313], ["O", 0.9674, 0.4007, 0.6441], ["O", 0.4738, 0.9664, 0.142], ["Al", 0.6434, 0.0335, 0.9074], ["Al", 0.7743, 0.4715, 0.8686], ["Al", 0.9946, 0.3037, 0.2465], ["O", 0.7903, 0.7957, 0.1401], ["Al", 0.2476, 0.3359, 0.8104], ["Al", 0.019, 0.8423, 0.8753], ["O", 0.2688, 0.0189, 0.7712], ["Al", 0.5421, 0.7643, 0.4341], ["O", 0.9479, 0.2753, 0.3989], ["Al", 0.0545, 0.4773, 0.0319], ["Al", 0.5284, 0.2039, 0.3124], ["Al", 0.3911, 0.7413, 0.6061], ["Al", 0.9374, 0.7622, 0.4754], ["O", 0.2966, 0.2139, 0.8976], ["O", 0.4537, 0.425, 0.0184], ["O", 0.1432, 0.2685, 0.2294], ["O", 0.7343, 0.0321, 0.771], ["Al", 0.4699, 0.5045, 0.7174], ["Al", 0.1935, 0.6743, 0.744], ["O", 0.6599, 0.3087, 0.5598], ["O", 0.5425, 0.7526, 0.1487], ["O", 0.1831, 0.4088, 0.9614], ["O", 0.4742, 0.3226, 0.3913], ["O", 0.5085, 0.8575, 0.5697], ["Al", 0.3748, 0.3342, 0.5222], ["O", 0.2672, 0.4128, 0.4243], ["Zr", 0.223, 0.8166, 0.354], ["Zr", 0.4097, 0.1412, 0.7696], ["O", 0.1092, 0.271, 0.7481], ["Al", 0.7493, 0.7893, 0.9832], ["Al", 0.4141, 0.8271, 0.1], ["O", 0.4862, 0.6583, 0.7094], ["O", 0.7122, 0.7805, 0.7066], ["O", 0.8013, 0.596, 0.7813], ["O", 0.6451, 0.6766, 0.9439], ["O", 0.4658, 0.4575, 0.5681], ["O", 0.3518, 0.8118, 0.955], ["O", 0.9086, 0.8632, 0.6226], ["Al", 0.3121, 0.0639, 0.4176], ["Zr", 0.1213, 0.9266, 0.6283], ["O", 0.6602, 0.9114, 0.0007], ["O", 0.4777, 0.0719, 0.4027], ["O", 0.1892, 0.6399, 0.3341], ["O", 0.0515, 0.9749, 0.8039], ["O", 0.5905, 0.2267, 0.155], ["Zr", 0.5876, 0.3196, 0.9994], ["Al", 0.9207, 0.501, 0.5275], ["Zr", 0.5507, 0.5814, 0.0913], ["O", 0.2714, 0.9472, 0.511], ["Zr", 0.1349, 0.108, 0.8997], ["O", 0.2388, 0.0325, 0.044], ["O", 0.2729, 0.8008, 0.1696], ["O", 0.1133, 0.8226, 0.9983], ["O", 0.3393, 0.2796, 0.6723], ["Al", 0.2195, 0.7061, 0.0362], ["Al", 0.3479, 0.0573, 0.1629], ["O", 0.0525, 0.7448, 0.7518], ["Al", 0.9611, 0.3384, 0.8052], ["O", 0.9009, 0.6453, 0.5722], ["O", 0.0113, 0.0307, 0.0389], ["O", 0.9441, 0.4546, 0.9134], ["O", 0.7412, 0.1271, 0.0105], ["O", 0.8596, 0.1981, 0.5934], ["O", 0.865, 0.8676, 0.3814], ["O", 0.7292, 0.0126, 0.2303], ["O", 0.6996, 0.2064, 0.3473], ["O", 0.3803, 0.7373, 0.4376], ["Al", 0.9018, 0.1391, 0.0253], ["Al", 0.9124, 0.8035, 0.2418], ["Al", 0.3131, 0.5063, 0.9576], ["Al", 0.1236, 0.935, 0.1095], ["O", 0.2166, 0.6243, 0.8909], ["O", 0.3456, 0.4597, 0.8044], ["Al", 0.7652, 0.9202, 0.6654], ["Al", 0.7344, 0.1599, 0.1893], ["O", 0.7925, 0.4418, 0.4439], ["Al", 0.0486, 0.5752, 0.2674], ["O", 0.3755, 0.193, 0.2298], ["Al", 0.6436, 0.6534, 0.7786], ["O", 0.2598, 0.9943, 0.2826], ["O", 0.6073, 0.4888, 0.7983], ["O", 0.3638, 0.6111, 0.0672], ["Al", 0.2016, 0.546, 0.462], ["Zr", 0.6048, 0.473, 0.4316], ["O", 0.9919, 0.4443, 0.184], ["Al", 0.3591, 0.8996, 0.8308], ["O", 0.2448, 0.6132, 0.6053], ["O", 0.5822, 0.5106, 0.2509], ["Zr", 0.702, 0.208, 0.6953], ["O", 0.6123, 0.6369, 0.4707], ["O", 0.8865, 0.2143, 0.1654], ["O", 0.0714, 0.0769, 0.5693], ["O", 0.7057, 0.9928, 0.5286], ["Al", 0.6344, 0.8901, 0.1678], ["O", 0.9413, 0.676, 0.3215], ["O", 0.0929, 0.8056, 0.49], ["O", 0.7027, 0.4498, 0.0178], ["Al", 0.7906, 0.2826, 0.4596], ["O", 0.5725, 0.2024, 0.8558], ["Al", 0.8749, 0.7201, 0.7179], ["Al", 0.5427, 0.0025, 0.5331], ["O", 0.1027, 0.6095, 0.1045], ["O", 0.2893, 0.8053, 0.7138], ["O", 0.2665, 0.2035, 0.455], ["Zr", 0.0402, 0.2404, 0.5596], ["O", 0.4894, 0.9909, 0.8481], ["O", 0.0576, 0.8687, 0.2359], ["O", 0.6149, 0.8618, 0.3387], ["O", 0.9813, 0.2137, 0.9129], ["Al", 0.7402, 0.9528, 0.3786]]}, "run_times": ["r²SCAN and HSE06 on the channel's crystal in our DFT code (8 atoms): 55 s on 16 vCPUs (Intel Xeon).", "melt and quench of the insulator on the channel with PET-MAD, 10 runs (260 atoms): 1,237 to 2,279 s each on 16 vCPUs (AMD EPYC).", "r²SCAN relaxation of the stack in our DFT code, 10 runs (260 atoms): 225 to 798 s each on 16 vCPUs (AMD EPYC, Intel Xeon).", "melt, quench and vibrations of the glass with PET-MAD, on its energy's gradient, 6 runs (117 atoms): 4,792 to 5,523 s each on 4 vCPUs (AMD EPYC).", "r²SCAN relaxation of the glass in our DFT code, 6 runs (117 atoms): 91 to 323 s each on 16 vCPUs (AMD EPYC, Intel Xeon).", "levels of the glass in our DFT code, once with HSE06 and twice with dielectric-dependent PBE0, 6 runs (117 atoms): 148 to 467 s each on 16 vCPUs (AMD EPYC, Intel Xeon)."]}